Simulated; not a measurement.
{"material": "amorphous SiO₂/largely crystalline HfO₂ with an oxide layer of 50% La and 50% Tm", "family": "dipole layers between amorphous silica and largely crystalline hafnia", "design": {"dopant": "La", "codopant": "Tm", "share": 50}, "added_cations_1e14_per_cm2": {"La": 3.63, "Tm": 3.63}, "method": "Learned potentials made this structure. NEP89 quenched the two films, and PET-MAD relaxed them, and then, with every mass set to 25 u, melted the middle of the stack at 5000 K, held it at 3200 K for 4.5 ps, cooled it to 1400 K in 9 ps and then to 100 K, and relaxed it. r²SCAN in our DFT code at 500 eV (PAW, Γ point, dipole correction) then relaxed it for up to 12 steps, towards 0.12 eV/Å. Atoms tagged 0 stayed where the potentials put them, and those tagged 2 moved as one body. The undoped stacks' and crystalline oxides' values were calculated beforehand in our DFT code, with the same PAW files. A threshold shift is the vacuum step of a blank, which is the same stack with a layer of HfO₂, less this stack's. The learned potential is poor for open 4f shells, so it melted Lu in place of Tm, and only the DFT relaxation tells the two apart. There Tm is trivalent, with its 4f electrons held in the core, so their levels are left out of the gap.", "check_against_measurements": "This method missed its check: for six elements, differences between mean shifts were 0.32 V off, where 0.25 was allowed and predicting no change gives 0.44. That supports a large change's direction, and not its size. The other quantities are unchecked. No measured shift was compared for Tm.", "limits": "There is no silicon channel, gate metal or fixed charge, and the layer was put at the interface by hand. The potentials have no explicit long-range electrostatics. PET-MAD's energies favour large dipoles more than r²SCAN's do, so it probably exaggerates differences between layers. The slab's free faces can set its gap. The melt's height is fixed by an assumed volume for each oxide, which the added thickness mostly repeats.", "note": "This is one small glass. Its step scatters from glass to glass by 0.6 to 1.2 V, depending on the layer, so only the mean of many is a prediction. A state's shares are as our DFT code divides it among the atoms, and another division would give other shares.", "caution": "Some of these results are doubtful; see the notes after them.", "zero_of_the_shifts": "The blank only adds HfO₂ to HfO₂, which should shift nothing, yet its vacuum step lies 0.26 ± 0.05 V from that of the stack with no layer, for an unknown cause. So the zero of these shifts is unsure by about that much, and those from the blank were mostly more negative than the measured ones.", "threshold_shift_of_all_cells_V": {"mean": -0.441, "standard_error": 0.075, "cells": 128, "mean_from_the_stack_with_no_layer": -0.177}, "r2SCAN": {"vacuum_step_hafnia_less_silica_eV": 0.142, "slab_gap_eV": 3.766, "highest_filled_state_shares": {"O": 0.96, "Si": 0.0, "Hf": 0.04, "La": 0.0, "Tm": 0.0}, "lowest_empty_state_shares": {"O": 0.66, "Si": 0.14, "Hf": 0.05, "La": 0.05, "Tm": 0.1}, "threshold_shift_V": -1.287, "largest_force_left_eV_per_angstrom": 0.098, "dopants": {"La": {"effective_coordination_number": 5.51, "oxygen_bond_angstrom": 2.434, "share_of_its_oxygens_on_Si": 0.44, "share_of_its_oxygens_on_Hf": 0.44}, "Tm": {"effective_coordination_number": 4.93, "oxygen_bond_angstrom": 2.176, "share_of_its_oxygens_on_Si": 0.37, "share_of_its_oxygens_on_Hf": 0.58}}, "Si_O_Si_bridges": 42, "oxygens_on_one_Si": 12, "O_O_bonds": 0}, "structure_from_the_learned_potentials": {"cell_angstrom": [10.5, 10.5, 29.0], "elements": "O O O O O O O O O Si O O Si Si O Si Si Si O O O O O O O Si O O O O O Si O O O O O O O O O O Si Si Si O Si O O O Si O O O Si Si O O Si Si Si O Si O Si Si O O Si O Si Si O Hf O O Hf Hf Hf O O Hf Hf O O O O Hf O O O O Hf Hf Hf Hf Hf O O O O Hf Hf O O O Hf O Hf O O O Hf Hf O O Hf O O Hf O Hf O O O Hf Hf O O O O O O Hf O O O O O O O O O O O La La O Tm O O O O Tm O O La Tm O O O O La Tm", "tags": "01101110110101000101001000100111001000011100110111111101000100000100111121112212122111121122111111222112222212221121222222121221111122122212111111111111111111111111", "positions_angstrom": [[2.528, 2.356, 7.715], [2.532, 7.462, 10.894], [7.787, 2.926, 12.958], [9.384, 2.866, 5.442], [3.833, 10.228, 11.97], [10.277, 5.553, 12.476], [2.875, 3.064, 14.726], [5.701, 1.542, 8.1], [4.23, 1.529, 10.166], [3.057, 5.894, 10.793], [9.777, 0.232, 5.712], [3.551, 5.185, 12.122], [1.121, 2.605, 8.489], [3.719, 9.598, 18.925], [4.651, 5.591, 5.172], [5.046, 5.304, 8.326], [5.757, 1.38, 6.487], [9.52, 9.695, 9.75], [10.267, 6.33, 7.527], [6.758, 4.983, 11.604], [6.161, 8.542, 7.83], [0.676, 4.146, 8.332], [8.02, 9.144, 10.018], [8.3, 8.687, 6.16], [2.06, 7.514, 8.313], [2.782, 2.344, 6.096], [5.468, 9.674, 10.012], [6.246, 7.569, 5.387], [6.214, 5.723, 7.294], [0.359, 8.801, 10.111], [2.816, 9.742, 9.569], [0.101, 4.799, 11.064], [2.756, 3.814, 5.408], [6.211, 10.37, 6.013], [6.605, 2.412, 10.657], [10.495, 1.789, 7.647], [9.468, 9.701, 8.166], [2.093, 6.323, 6.003], [4.251, 1.66, 5.874], [4.227, 6.003, 9.612], [1.299, 2.043, 9.978], [6.484, 7.216, 10.279], [6.706, 8.83, 6.333], [8.045, 3.649, 6.028], [1.911, 8.387, 9.714], [5.308, 3.144, 12.888], [3.29, 5.213, 5.991], [8.168, 7.048, 12.385], [9.627, 0.65, 10.492], [9.012, 2.744, 17.892], [4.074, 10.376, 10.397], [5.479, 3.902, 9.026], [0.947, 0.963, 12.38], [1.596, 5.086, 10.537], [1.117, 7.121, 7.042], [6.606, 3.419, 11.946], [1.428, 1.684, 5.447], [7.371, 4.934, 5.2], [9.78, 4.975, 8.294], [0.23, 1.654, 11.144], [6.162, 5.963, 5.689], [6.855, 2.518, 6.052], [9.676, 9.382, 6.595], [8.59, 4.231, 7.468], [10.389, 1.69, 6.016], [6.565, 8.626, 9.47], [3.717, 4.89, 7.521], [0.492, 8.458, 6.35], [6.698, 6.609, 11.811], [9.499, 5.172, 9.897], [5.489, 2.362, 9.463], [9.473, 6.792, 13.305], [3.557, 9.148, 23.828], [3.783, 4.3, 18.463], [1.465, 1.042, 17.97], [5.704, 5.316, 18.131], [1.808, 2.747, 23.398], [1.809, 7.996, 23.395], [8.727, 1.579, 19.692], [7.06, 6.707, 23.764], [5.058, 2.739, 17.779], [3.557, 5.332, 22.297], [5.308, 7.995, 23.396], [4.921, 0.027, 18.21], [10.01, 1.636, 14.648], [5.817, 3.968, 15.675], [7.179, 5.653, 20.235], [0.062, 0.083, 22.297], [0.906, 7.268, 16.449], [8.892, 0.192, 18.221], [0.056, 3.898, 23.821], [5.307, 9.463, 22.008], [1.753, 1.918, 19.748], [5.395, 1.611, 19.618], [5.491, 6.662, 19.684], [9.431, 7.111, 16.456], [6.899, 3.87, 17.428], [6.978, 7.951, 18.837], [0.059, 6.708, 23.764], [3.56, 1.458, 23.77], [1.809, 4.212, 22.006], [9.011, 1.272, 16.417], [2.872, 7.494, 16.565], [8.811, 9.466, 22.004], [1.811, 1.485, 21.816], [8.812, 6.737, 21.81], [8.808, 2.745, 23.391], [0.059, 9.15, 23.822], [0.309, 9.812, 18.22], [7.056, 3.896, 23.817], [5.305, 1.484, 21.81], [7.06, 1.456, 23.761], [6.581, 9.222, 17.236], [8.75, 6.803, 19.669], [5.308, 6.734, 21.812], [9.808, 8.031, 18.428], [5.307, 2.746, 23.391], [8.808, 4.215, 22.003], [8.814, 1.487, 21.808], [0.058, 5.331, 22.296], [1.811, 6.734, 21.812], [7.059, 0.08, 22.295], [0.151, 0.203, 20.103], [3.558, 3.899, 23.823], [10.328, 10.086, 16.256], [7.058, 5.332, 22.296], [3.558, 0.081, 22.301], [10.286, 5.613, 20.08], [4.275, 8.193, 19.367], [7.014, 2.815, 19.327], [3.833, 5.47, 20.052], [3.669, 2.71, 19.91], [1.811, 9.46, 22.004], [8.81, 7.998, 23.392], [7.016, 0.415, 20.196], [3.558, 6.707, 23.768], [0.059, 1.457, 23.767], [5.306, 4.213, 22.001], [3.343, 0.155, 20.106], [7.059, 9.148, 23.821], [4.917, 8.556, 16.398], [10.195, 8.157, 13.687], [8.751, 5.634, 17.727], [7.89, 8.28, 16.125], [2.455, 9.183, 17.937], [3.238, 1.878, 12.827], [3.198, 1.347, 16.248], [8.174, 3.141, 15.684], [0.436, 10.146, 14.16], [2.418, 10.334, 14.669], [4.808, 0.881, 14.509], [10.289, 3.222, 11.598], [10.457, 2.791, 20.019], [9.436, 3.593, 14.02], [3.202, 7.286, 14.662], [1.899, 3.601, 18.288], [4.163, 5.108, 14.352], [6.42, 2.23, 14.646], [3.315, 5.656, 16.955], [5.609, 7.084, 12.889], [7.168, 0.574, 16.14], [9.229, 5.898, 14.699], [4.533, 9.013, 13.906], [10.436, 4.262, 18.522]]}, "structure_after_r2SCAN": {"cell_angstrom": [10.5, 10.5, 29.0], "elements": "O O O O O O O O O Si O O Si Si O Si Si Si O O O O O O O Si O O O O O Si O O O O O O O O O O Si Si Si O Si O O O Si O O O Si Si O O Si Si Si O Si O Si Si O O Si O Si Si O Hf O O Hf Hf Hf O O Hf Hf O O O O Hf O O O O Hf Hf Hf Hf Hf O O O O Hf Hf O O O Hf O Hf O O O Hf Hf O O Hf O O Hf O Hf O O O Hf Hf O O O O O O Hf O O O O O O O O O O O La La O Tm O O O O Tm O O La Tm O O O O La Tm", "tags": "01101110110101000101001000100111001000011100110111111101000100000100111121112212122111121122111111222112222212221121222222121221111122122212111111111111111111111111", "positions_angstrom": [[2.528, 2.356, 7.715], [2.57, 7.52, 10.866], [7.921, 2.946, 12.862], [9.384, 2.866, 5.442], [3.756, 10.286, 11.912], [10.392, 5.648, 12.411], [3.097, 3.225, 14.638], [5.701, 1.542, 8.1], [4.27, 1.563, 10.152], [3.087, 5.95, 10.738], [9.777, 0.232, 5.712], [3.55, 5.181, 12.037], [1.121, 2.605, 8.489], [3.865, 9.845, 18.728], [4.651, 5.591, 5.172], [5.046, 5.304, 8.326], [5.757, 1.38, 6.487], [9.531, 9.749, 9.751], [10.267, 6.33, 7.527], [6.967, 5.017, 11.47], [6.161, 8.542, 7.83], [0.676, 4.146, 8.332], [8.006, 9.263, 10.022], [8.3, 8.687, 6.16], [2.06, 7.514, 8.313], [2.782, 2.344, 6.096], [5.449, 9.675, 10.015], [6.246, 7.569, 5.387], [6.214, 5.723, 7.294], [0.372, 8.846, 10.102], [2.82, 9.785, 9.485], [0.16, 4.872, 11.005], [2.756, 3.814, 5.408], [6.211, 10.37, 6.013], [6.714, 2.428, 10.574], [10.495, 1.789, 7.647], [9.468, 9.701, 8.166], [2.093, 6.323, 6.003], [4.251, 1.66, 5.874], [4.27, 6.078, 9.57], [1.354, 2.048, 9.959], [6.575, 7.237, 10.216], [6.706, 8.83, 6.333], [8.045, 3.649, 6.028], [1.923, 8.429, 9.689], [5.438, 3.283, 12.765], [3.29, 5.213, 5.991], [8.286, 7.13, 12.291], [9.661, 0.715, 10.476], [9.176, 3.056, 17.707], [4.056, 10.411, 10.356], [5.467, 3.914, 9.036], [1.026, 1.023, 12.335], [1.624, 5.177, 10.423], [1.117, 7.121, 7.042], [6.759, 3.465, 11.849], [1.428, 1.684, 5.447], [7.371, 4.934, 5.2], [9.78, 4.975, 8.294], [0.281, 1.707, 11.129], [6.162, 5.963, 5.689], [6.855, 2.518, 6.052], [9.676, 9.382, 6.595], [8.59, 4.231, 7.468], [10.389, 1.69, 6.016], [6.578, 8.667, 9.462], [3.717, 4.89, 7.521], [0.492, 8.458, 6.35], [6.827, 6.63, 11.737], [9.505, 5.206, 9.882], [5.533, 2.376, 9.456], [9.567, 6.872, 13.246], [3.739, 9.443, 23.617], [3.994, 4.533, 18.251], [1.497, 1.327, 17.727], [5.872, 5.588, 17.939], [1.99, 3.042, 23.187], [1.99, 8.291, 23.184], [8.887, 1.938, 19.514], [7.241, 7.002, 23.553], [5.296, 2.976, 17.536], [3.739, 5.627, 22.086], [5.49, 8.29, 23.185], [5.066, 0.266, 18.004], [10.299, 1.845, 14.62], [6.05, 4.32, 15.489], [7.346, 5.919, 20.03], [0.243, 0.377, 22.086], [1.062, 7.405, 16.349], [9.096, 0.509, 18.108], [0.237, 4.193, 23.61], [5.488, 9.757, 21.797], [1.903, 2.179, 19.537], [5.588, 1.876, 19.397], [5.652, 6.919, 19.485], [9.572, 7.427, 16.265], [7.135, 4.197, 17.248], [7.121, 8.224, 18.66], [0.24, 7.003, 23.553], [3.741, 1.753, 23.559], [1.99, 4.506, 21.795], [9.161, 1.484, 16.296], [3.016, 7.722, 16.421], [8.992, 9.761, 21.793], [1.992, 1.78, 21.605], [8.993, 7.032, 21.599], [8.99, 3.04, 23.18], [0.241, 9.444, 23.611], [0.457, 10.052, 18.089], [7.237, 4.191, 23.606], [5.486, 1.778, 21.599], [7.241, 1.751, 23.55], [6.698, 9.436, 17.049], [8.906, 7.069, 19.482], [5.49, 7.029, 21.601], [9.915, 8.302, 18.229], [5.488, 3.041, 23.18], [8.989, 4.51, 21.792], [8.995, 1.781, 21.597], [0.239, 5.626, 22.085], [1.992, 7.028, 21.602], [7.24, 0.375, 22.084], [0.379, 0.478, 19.928], [3.74, 4.194, 23.612], [10.345, 10.146, 16.123], [7.239, 5.626, 22.085], [3.74, 0.376, 22.09], [10.462, 5.907, 19.858], [4.391, 8.412, 19.115], [7.181, 3.132, 19.157], [4.008, 5.712, 19.836], [3.848, 2.943, 19.664], [1.993, 9.755, 21.793], [8.991, 8.293, 23.181], [7.197, 0.711, 19.979], [3.74, 7.001, 23.557], [0.24, 1.752, 23.556], [5.487, 4.508, 21.79], [3.489, 0.405, 19.894], [7.24, 9.442, 23.61], [5.029, 8.77, 16.217], [10.268, 8.236, 13.683], [8.882, 5.904, 17.516], [7.937, 8.469, 15.901], [2.587, 9.48, 17.738], [3.359, 2.033, 12.751], [3.317, 1.516, 16.172], [8.306, 3.273, 15.52], [0.588, 10.254, 14.114], [2.556, 10.45, 14.653], [4.939, 1.007, 14.314], [10.381, 3.295, 11.547], [10.646, 3.103, 19.808], [9.579, 3.726, 13.911], [3.293, 7.512, 14.515], [2.103, 3.831, 18.048], [4.316, 5.331, 14.26], [6.491, 2.432, 14.581], [3.508, 5.885, 16.747], [5.716, 7.066, 12.803], [7.316, 0.763, 16.012], [9.332, 5.992, 14.626], [4.688, 9.175, 13.792], [10.649, 4.568, 18.284]]}, "notes_on_the_results": {"known_limit": "Where our DFT code holds a lanthanide's 4f shell in the core, it uses pslibrary's PAW files with an added f projector. That projector was set by agreement with VASP, so a repeat in VASP isn't wholly independent. "}, "run_times": ["melt and quench of 2 cells with the learned potential PET-MAD, 64 runs (164 atoms): 2,121 to 5,505 s each on 4 vCPUs (AMD EPYC, Intel Xeon).", "r²SCAN relaxation in our DFT code, 128 runs (164 atoms): 119 to 1,366 s each on 16 vCPUs (AMD EPYC, Intel Xeon).", "HSE06 single point in our DFT code, 4 runs (164 atoms): 464 to 1,400 s each on 16 vCPUs (AMD EPYC, Intel Xeon)."]}